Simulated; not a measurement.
{"formula": "NaCrW2O8", "space_group": "P2/c", "property": "electronic permittivity and Born charges", "method": {"name": "HSE06 perturbation theory, with the ions held, on the structure from r²SCAN+U (U = 1 eV on Cr and 3 eV on W), in its magnetic order", "program": "dft", "known_error": "In our tests of HSE06 on 15 magnetic insulators, beside four in which it gave no value or didn't finish, the electronic permittivity was typically 6% from the measured one, and no crystal's mean error was much over 10%, except in two compounds of Eu, whose values were 20 and 51% too high."}, "notes": ["The indices and the reflectance, at normal incidence, hold well below the gap and above the vibrations, and the polarisability is by Clausius and Mossotti's relation. A single permittivity is a mean over directions, and the single index and the reflectance follow from the mean electronic permittivity. The principal indices are listed lowest first, and the birefringence is their spread.", "Tensors have x along a and y in the plane of a and b, and a Born tensor is that of the atom at its site's listed position, with a row for each direction of the field. An element's sites are numbered in the structure's order.", "The structure's stability wasn't tested in HSE06.", "The values leave out spin–orbit coupling.", "The remaining notes are on the crystal's structure and ground state.", "In our tests on oxides, the gap in r²SCAN with a U missed measured ones by 0.5 eV on average, and was about as often too wide as too narrow.", "r²SCAN+U can choose the wrong magnetic order, or give one to a crystal that really has none."], "values": {"electronic_permittivity": 4.16, "refractive_index": 2.04, "principal_refractive_indices": [1.887, 2.051, 2.168], "birefringence": 0.281, "reflectance_below_the_gap": 0.117, "electronic_polarisability_Å3_per_formula_unit": 17.0, "electronic_permittivity_tensor": [[3.56, 0, 0], [0, 4.21, 0], [0, 0, 4.7]], "born_charges_e": [{"site": "Na", "mean": 1.45, "tensor": [[2.06, 0, 0.05], [0, 1.18, 0], [0, 0, 1.1]]}, {"site": "Cr", "mean": 3.45, "tensor": [[2.79, 0, -0.16], [0, 3.75, 0], [-0.09, 0, 3.8]]}, {"site": "W", "mean": 5.95, "tensor": [[4.33, -0.18, 0.11], [-1.23, 6.05, 0.2], [0.21, -0.87, 7.47]]}, {"site": "O1", "mean": -1.62, "tensor": [[-1.88, -0.85, -0.49], [-0.95, -1.84, -0.46], [-0.56, -0.28, -1.14]]}, {"site": "O2", "mean": -2.3, "tensor": [[-1.39, -0.07, 0.43], [-0.09, -2.12, -1.17], [0.5, -1.47, -3.38]]}, {"site": "O3", "mean": -2.2, "tensor": [[-1.58, 0.55, 0.77], [0.82, -2.01, 0.07], [1.01, 0.46, -3.0]]}, {"site": "O4", "mean": -2.28, "tensor": [[-1.9, 1.1, -0.76], [1.57, -2.53, 0.55], [-1.11, 0.46, -2.41]]}]}, "structure": {"cell": {"a": 9.808, "b": 5.733, "c": 4.949, "beta": 90.12}, "sites": [["Na", "2e", 0, 0.1916, 0.25], ["Cr", "2f", 0.5, 0.1481, 0.25], ["W", "4g", 0.2646, 0.3179, 0.7361], ["O", "4g", 0.1465, 0.1202, 0.6168], ["O", "4g", 0.1714, 0.4117, 0.0474], ["O", "4g", 0.3771, 0.3742, 0.4216], ["O", "4g", 0.3917, 0.1209, 0.9103]], "relaxed_in": "r²SCAN+U (U = 1 eV on Cr and 3 eV on W)", "starting_structure": "a calculated one from the Materials Project"}, "ground_state": {"method": "r²SCAN+U", "program": "dft", "energy_above_hull_meV_per_atom": 0, "magnetic_order": "antiferromagnetic"}, "run_times": {"this_property": ["HSE06 single point (48 atoms, 8 k-points, spin-polarised): 82 s on 16 vCPUs (AMD EPYC).", "HSE06 DFPT permittivity and Born charges with their ground state (48 atoms, 8 k-points, further k-points of its own for the field's response, spin-polarised): 18 min on 32 vCPUs (AMD EPYC).", "Together these used 9.9 vCPU-hours."]}}